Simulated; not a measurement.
{"formula": "LiLa2RuO6", "space_group": "P2_1/c", "property": "band gap and magnetic moments under pressure", "method": {"name": "r²SCAN, from cells of slightly less and more volume with the shape and atoms relaxed, at 0 K", "program": "dft", "known_error": "In our tests of r²SCAN on nine mostly stiff crystals without moments, the gap's dE/d ln V was on average 1.0 eV from the measured one and its dE/dP 7 meV per GPa, though a soft crystal's error per GPa can be many times that, and those tests say nothing of a magnet's slopes."}, "notes": ["The remaining notes are on the crystal's structure and ground state.", "r²SCAN can choose the wrong magnetic order, or give one to a crystal that really has none."], "caution": "The crystal's structure or ground state is in some doubt; see the notes after the results.", "values": {"gap_slope_with_pressure_meV_per_GPa": -14.7, "gap_slope_with_log_volume_eV": 1.49, "least_direct_gap_slope_with_log_volume_eV": 1.49, "log_moment_slope_with_log_volume": 0.15, "hydrostatic_bulk_modulus_GPa": 101}, "structure": {"cell": {"a": 5.548, "b": 5.648, "c": 9.599, "beta": 125.25}, "sites": [["Li", "2a", 0, 0, 0], ["La", "4e", 0.2404, 0.047, 0.7489], ["Ru", "2d", 0.5, 0, 0.5], ["O", "4e", 0.1769, 0.1981, 0.4589], ["O", "4e", 0.2604, 0.7184, 0.4565], ["O", "4e", 0.338, 0.0195, 0.2582]], "relaxed_in": "r²SCAN", "starting_structure": "a measured one from the Crystallography Open Database"}, "ground_state": {"method": "r²SCAN", "program": "dft", "energy_above_hull_meV_per_atom": 0, "band_gap_eV": 1.28, "magnetic_order": "antiferromagnetic"}, "notes_on_the_results": {"notes": ["With 2% less and more volume (steps of 0.02 in ln V), and the shape and atoms relaxed, in the same magnetic order, the pressure changes by +2.11 and −1.93 GPa, which is a bulk modulus of 101 GPa. Each 1% of volume changes a by 0.17%, b by 0.61% and c by 0.19%, and the angles too.", "The r²SCAN gap changes by −30 meV when squeezed and by +29 meV when stretched, so dE/d ln V is 1.49 eV and dE/dP is −14.7 meV per GPa.", "The gap stays direct, so the least direct gap has nearly the same slope.", "The integral of the spin density's size, which is 0.30 μB per atom, changes by −0.32% when squeezed and by +0.29% when stretched, so d ln m/d ln V is 0.15.", "The remaining notes are on the crystal's structure and ground state.", "Without a U, the gap in r²SCAN of a compound with moments on an open d shell can be several times too narrow.", "The ground state leaves out spin–orbit coupling, which is strong on Ru, and can change or remove the moments, and with them the order and any gap."]}, "run_times": {"this_property": ["r²SCAN relaxation in a fixed cell, 9 runs (40 atoms, 96 k-points, spin-polarised): from 75 s (3 steps) to 2.6 min (4 steps) on 16 vCPUs (AMD EPYC), summing to 15 min.", "r²SCAN single point with band energies, 3 runs (40 atoms, 96 k-points, bands at 56 k-points, spin-polarised): 75 s to 2.1 min each on 16 vCPUs (AMD EPYC), summing to 4.7 min.", "Together these used 5.3 vCPU-hours."]}}